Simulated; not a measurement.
{"formula": "SrPd2O4", "space_group": "I4_1/a", "property": "Bader charges", "method": {"name": "r²SCAN, with Bader's analysis of the density", "program": "our DFT code", "known_error": "In our tests on over 100 crystals, our DFT code's and VASP's mean charges of an element differed by 0.01 e in the median, and by about 0.3 e at most, in perchlorates, where our DFT code's match a calculation with all the electrons."}, "notes": ["A Bader charge is not an oxidation state: in a salt it's usually smaller, and in an alloy it also counts how the atoms share the space.", "Our own script averages the atoms' charges, and gives any maximum of the density on a bond between two like atoms of a non-metal or metalloid to those atoms.", "Electrons between the atoms, as in an electride, count as an atom's unless the density has a maximum there.", "The remaining notes are on the crystal's structure and ground state.", "Without a U, r²SCAN can turn an insulating oxide or halide with moments into a metal.", "r²SCAN can give a metal moments that are too large, or that the real one lacks, and can choose the wrong order."], "structure": {"origin_choice": 2, "cell": {"a": 6.02, "c": 10.24}, "sites": [["Sr", "4a", 0, 0.25, 0.125], ["Pd", "8d", 0, 0, 0.5], ["O", "16f", 0.1475, 0.0293, 0.3286]], "relaxed_in": "r²SCAN", "starting_structure": "a calculated one from the Alexandria database"}, "values": {"mean_charges_e": {"Sr": 1.65, "Pd": 1.13, "O": -0.98}, "mean_basin_volumes_Å3": {"Sr": 15.9, "Pd": 14.0, "O": 12.2}}, "ground_state": {"method": "r²SCAN", "program": "our DFT code", "energy_above_hull_meV_per_atom": 48, "magnetic_order": "ferromagnetic"}, "run_times": {"this_property": ["Our DFT code, r²SCAN single point with Bader charges (14 atoms, 8×8×8 k-mesh, spin-polarised): 24 s on 16 vCPUs (AMD EPYC)."]}}